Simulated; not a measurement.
{"formula": "RbNa7Co2O6", "space_group": "C2/m", "property": "Bader charges", "method": {"name": "r²SCAN+U (U = 2.3 eV on Co), with Bader's analysis of the density", "program": "our DFT code", "known_error": "In our tests on over 100 crystals, our DFT code's and VASP's mean charges of an element differed by 0.01 e in the median, and by about 0.3 e at most, in perchlorates, where our DFT code's match a calculation with all the electrons."}, "notes": ["A Bader charge is not an oxidation state: in a salt it's usually smaller, and in an alloy it also counts how the atoms share the space.", "Our own script averages the atoms' charges, and gives any maximum of the density on a bond between two like atoms of a non-metal or metalloid to those atoms.", "The remaining notes are on the crystal's structure and ground state.", "In our tests on oxides, the gap in r²SCAN with a U missed measured ones by 0.5 eV on average, and was about as often too wide as too narrow.", "r²SCAN+U can choose the wrong magnetic order, or give one to a crystal that really has none."], "structure": {"cell": {"a": 10.708, "b": 4.357, "c": 10.724, "beta": 91.92}, "sites": [["Rb", "2a", 0, 0, 0], ["Na", "2d", 0, 0.5, 0.5], ["Na", "4i", 0.1439, 0, 0.7189], ["Na", "4i", 0.2361, 0, 0.4063], ["Na", "4i", 0.2743, 0, 0.1055], ["Co", "4i", 0.4136, 0, 0.7605], ["O", "4i", 0.3156, 0, 0.8968], ["O", "4i", 0.3236, 0, 0.6045], ["O", "4i", 0.4163, 0, 0.2734]], "relaxed_in": "r²SCAN+U (U = 2.3 eV on Co)", "starting_structure": "a measured one from the Crystallography Open Database"}, "values": {"mean_charges_e": {"Rb": 0.78, "Na": 0.84, "Co": 1.0, "O": -1.45}, "mean_basin_volumes_Å3": {"Rb": 27.1, "Na": 9.3, "Co": 17.7, "O": 20.2}}, "ground_state": {"method": "r²SCAN+U", "program": "our DFT code", "energy_above_hull_meV_per_atom": 0, "magnetic_order": "antiferromagnetic"}, "run_times": {"this_property": ["Our DFT code, r²SCAN+U single point with Bader charges (32 atoms, 90 k-points, spin-polarised): 75 s on 16 vCPUs (AMD EPYC)."]}}